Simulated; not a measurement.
{"material": "amorphous Hf₇₅Si₂₅ oxynitride with 45% N", "family": "amorphous high-κ oxides", "design": {"base": "Hf", "second": "Si", "second_percent": 25, "third": null, "third_percent": 0, "fourth": null, "fourth_percent": 0, "nitrogen": 45}, "nominal_atomic_percent": {"Hf": 28.49, "N": 27.91, "O": 34.11, "Si": 9.5}, "method": "One cell of this glass, which learned potentials quenched from the melt and DFT then relaxed. One cell's values scatter about the glass's. Springs kept the hot anions from pairing. So fast a quench leaves more disorder than a real glass has, and the composition may really crystallise or unmix. VASP then calculated the cells in r²SCAN+rVV10 at one k-point, without spin. A cell counts as relaxed if no force is over 0.15 eV/Å. A learned potential proposes how the ions follow a strain or a field, and directions in which it slides are pinned. That can leave one cell's modulus a fifth too high. The moduli are Voigt's averages, an upper bound. Neighbours are counted within 1.32 times the cation's usual distance to its three nearest anions, and their means are over the cations. The mean bond length averages each kind of bond's median. The formation energy is from the elements' crystals and molecules, whose runs had their own cutoff and k-meshes, with no correction. The electrons' responses are plain r²SCAN's. The spectrum is of independent electrons on a finer mesh, with the empty bands raised by HSE06's shift. Tauc's line is fitted where α is 30,000 to 200,000 per cm, and no gap is given where it ends well below the cells' lowest transitions. The index is at 633 nm, from ε∞ in a finite field, with that spectrum's dispersion.", "check_against_measurements": {"summary": "Against measurements on dense films and bulk glasses of oxides and oxynitrides, this method's mean error, and its root-mean-square error in a change, were: density 1% low and 5% (45 cases); Young's modulus 18% low and 21% (29 cases); index 1% high and 3% (34 cases); dielectric constant κ 3% low and 37% (76 cases); Tauc gap 13% low and 23% (31 cases, and 1 with no value). Over amorphous materials of all sorts, they were 1% high and 2% for 50 bond lengths, and 1% high and 13% for 53 coordination numbers. No formation energy or thermal conductivity was compared.", "properties": {"density": {"bar": "met", "least_change_taken_as_resolved": "12%"}, "Young's modulus": {"bar": "missed, with an error in a change of 21% (23% among films), against a bar of 11% and 64% for predicting no change", "least_change_taken_as_resolved": "26%"}, "refractive index": {"bar": "missed, with an error in a change of 4.1% among films, against a bar of 3.5% and 19% for predicting no change", "least_change_taken_as_resolved": "7%"}, "dielectric constant κ": {"bar": "missed, with an error in a change of 37% (45% among films), against a bar of 15% and 90% for predicting no change", "least_change_taken_as_resolved": "57%"}, "Tauc gap": {"bar": "missed, with an error in a change of 23%, against a bar of 9% and 39% for predicting no change", "least_change_taken_as_resolved": "26%"}, "mean bond length": {"bar": "missed, with an error in a change of 2.7% among films, against a bar of 2% and 22% for predicting no change", "least_change_taken_as_resolved": "4%"}, "mean coordination number": {"bar": "missed, with an error in a change of 13% (15% among films), against a bar of 10% and 69% for predicting no change", "least_change_taken_as_resolved": "17%"}}}, "atoms_in_the_cell": {"Hf": 29, "N": 28, "O": 34, "Si": 9}, "density_g_per_cm3": 8.471, "youngs_modulus_gpa": 146.32, "mean_coordination": 5.553, "mean_bond_length_angstrom": 2.067, "formation_energy_ev_per_atom": -2.579, "static_dielectric_constant": 23.442, "refractive_index": 2.301, "tauc_gap_ev": 3.452, "bulk_modulus_gpa": 131.725, "shear_modulus_gpa": 55.641, "electronic_dielectric_constant": 5.021, "hse06_gap_between_levels_at_gamma_ev": 3.278, "failures": [], "structure_from_the_learned_potential": {"cubic_cell_side_angstrom": 10.778, "positions_angstrom": {"Hf": [[3.101, 3.869, 7.252], [1.693, 6.659, 1.61], [10.287, 4.817, 4.401], [5.929, 2.346, 7.177], [6.688, 7.56, 3.955], [2.907, 2.634, 4.286], [9.667, 7.974, 4.451], [8.037, 5.055, 2.2], [7.119, 7.215, 7.112], [4.868, 4.386, 1.794], [2.778, 9.552, 0.073], [2.5, 0.942, 8.668], [10.498, 10.408, 10.613], [0.384, 3.371, 9.831], [10.454, 1.784, 2.294], [5.237, 1.417, 10.37], [8.296, 1.841, 10.587], [3.63, 10.09, 5.884], [5.009, 7.379, 1.18], [7.673, 2.14, 3.603], [7.359, 9.892, 1.309], [5.672, 4.405, 4.719], [2.135, 6.483, 4.857], [3.32, 7.062, 8.125], [8.132, 4.681, 9.394], [6.978, 10.305, 5.727], [5.433, 9.04, 9.18], [4.782, 10.557, 3.016], [1.614, 9.601, 3.17]], "N": [[0.179, 7.975, 2.62], [7.662, 1.02, 7.293], [6.153, 6.179, 2.395], [8.356, 8.655, 2.808], [9.345, 0.247, 8.966], [9.441, 3.386, 3.154], [4.241, 2.693, 0.889], [6.942, 9.281, 7.774], [3.133, 0.364, 4.091], [8.497, 0.999, 1.776], [8.171, 6.735, 8.878], [8.801, 6.08, 3.868], [8.822, 6.53, 0.886], [1.606, 3.595, 5.499], [6.556, 3.603, 2.831], [9.274, 2.916, 8.787], [6.552, 8.204, 10.768], [3.904, 4.245, 3.563], [2.874, 8.457, 1.953], [1.379, 10.192, 9.588], [6.169, 6.236, 5.463], [9.112, 8.926, 0.212], [7.98, 8.427, 5.532], [4.085, 10.644, 9.642], [1.315, 2.956, 8.053], [4.391, 3.126, 5.913], [6.952, 0.07, 10.053], [5.419, 7.011, 8.322]], "O": [[2.504, 8.425, 4.807], [3.133, 5.852, 6.452], [0.399, 1.265, 4.132], [6.481, 4.546, 7.97], [1.427, 6.546, 8.471], [8.398, 3.815, 0.445], [1.266, 5.518, 3.263], [3.731, 8.863, 7.5], [7.002, 2.964, 5.462], [4.173, 2.322, 8.455], [5.234, 0.482, 6.543], [1.773, 2.503, 2.286], [3.061, 0.348, 1.408], [10.197, 5.19, 9.344], [9.918, 3.99, 6.222], [0.479, 10.625, 1.766], [6.652, 2.608, 9.555], [2.016, 2.13, 10.427], [5.7, 8.848, 2.413], [5.724, 0.445, 1.381], [0.28, 6.65, 5.424], [0.756, 7.486, 10.759], [3.578, 5.912, 1.233], [8.699, 0.532, 4.85], [6.042, 5.255, 10.46], [0.041, 9.706, 5.026], [6.314, 0.632, 3.965], [3.882, 5.02, 8.806], [2.329, 0.494, 6.8], [3.764, 7.919, 10.111], [5.355, 9.224, 4.851], [10.397, 1.451, 6.588], [10.408, 1.833, 0.193], [1.275, 5.04, 0.059]], "Si": [[9.198, 1.541, 7.841], [5.468, 5.433, 8.956], [2.764, 1.965, 1.102], [8.125, 7.515, 10.392], [0.424, 3.082, 6.59], [0.628, 6.186, 9.797], [10.275, 0.443, 5.155], [9.472, 7.947, 1.686], [7.712, 10.564, 8.563]]}}, "structure_relaxed_by_dft": {"cubic_cell_side_angstrom": 10.765, "positions_angstrom": {"Hf": [[3.106, 3.868, 7.304], [1.66, 6.651, 1.574], [10.318, 4.775, 4.37], [5.927, 2.308, 7.196], [6.674, 7.598, 3.939], [2.923, 2.654, 4.319], [9.692, 7.892, 4.477], [8.002, 5.049, 2.199], [7.117, 7.214, 7.115], [4.804, 4.463, 1.891], [2.705, 9.598, 0.099], [2.485, 0.945, 8.62], [10.48, 10.376, 10.589], [0.376, 3.367, 9.829], [10.468, 1.762, 2.285], [5.191, 1.446, 10.386], [8.268, 1.808, 10.592], [3.661, 10.038, 5.851], [4.944, 7.439, 1.179], [7.648, 2.157, 3.64], [7.348, 9.874, 1.328], [5.669, 4.433, 4.801], [2.281, 6.314, 4.763], [3.296, 7.071, 8.119], [8.084, 4.649, 9.4], [6.995, 10.287, 5.704], [5.398, 9.064, 9.153], [4.763, 10.605, 2.945], [1.616, 9.54, 3.228]], "N": [[0.167, 7.973, 2.603], [7.661, 1.006, 7.273], [6.127, 6.223, 2.373], [8.335, 8.641, 2.813], [9.303, 0.253, 8.977], [9.418, 3.342, 3.124], [4.25, 2.786, 0.933], [6.93, 9.265, 7.741], [3.119, 0.332, 4.066], [8.554, 0.94, 1.762], [8.135, 6.708, 8.876], [8.809, 6.039, 3.855], [8.785, 6.516, 0.894], [1.587, 3.597, 5.48], [6.492, 3.634, 2.924], [9.267, 2.909, 8.788], [6.504, 8.191, 10.747], [3.811, 4.446, 3.685], [2.9, 8.465, 1.963], [1.352, 10.207, 9.512], [6.172, 6.274, 5.459], [9.07, 8.91, 0.212], [7.991, 8.401, 5.514], [4.049, 10.653, 9.641], [1.303, 2.936, 8.041], [4.366, 3.103, 5.916], [6.891, 0.052, 10.022], [5.386, 7.01, 8.308]], "O": [[2.563, 8.303, 4.781], [3.15, 5.82, 6.468], [0.412, 1.178, 4.101], [6.442, 4.535, 7.925], [1.418, 6.459, 8.443], [8.346, 3.771, 0.465], [1.23, 5.458, 3.155], [3.732, 8.876, 7.511], [6.988, 2.947, 5.486], [4.161, 2.337, 8.462], [5.235, 0.461, 6.545], [1.777, 2.512, 2.302], [3.206, 0.434, 1.363], [10.14, 5.177, 9.363], [9.889, 3.937, 6.191], [0.659, 10.559, 1.662], [6.639, 2.585, 9.511], [2.038, 2.16, 10.412], [5.697, 8.907, 2.385], [5.82, 0.592, 1.404], [0.374, 6.563, 5.316], [0.742, 7.519, 10.704], [3.555, 5.938, 1.212], [8.708, 0.504, 4.854], [6.086, 5.217, 10.421], [0.07, 9.641, 5.074], [6.32, 0.62, 3.96], [3.862, 5.032, 8.837], [2.371, 0.526, 6.733], [3.721, 7.977, 10.106], [5.373, 9.198, 4.839], [10.402, 1.416, 6.588], [10.401, 1.819, 0.184], [1.236, 5.054, 0.077]], "Si": [[9.18, 1.538, 7.835], [5.455, 5.436, 8.943], [2.78, 2.034, 1.104], [8.08, 7.502, 10.384], [0.421, 3.064, 6.579], [0.589, 6.186, 9.771], [10.284, 0.395, 5.168], [9.442, 7.936, 1.69], [7.689, 10.538, 8.553]]}}, "run_times": ["melt and quench on the learned potential PET-MAD-S 1.6 (with VASP's single points, to correct its pressure), 6 runs (100 atoms): 5,000 to 8,466 s each on 4 vCPUs (AMD EPYC).", "r²SCAN+rVV10 relaxation in VASP, 6 runs (100 atoms): 423 to 868 s each on 16 vCPUs (AMD EPYC, Intel Xeon).", "r²SCAN response to a field in VASP, 4 runs (100 atoms): 1,848 to 2,936 s each on 16 vCPUs (AMD EPYC, Intel Xeon).", "r²SCAN+rVV10 force constants in VASP, 4 runs (100 atoms): 443 to 1,547 s each on 16 vCPUs (AMD EPYC, Intel Xeon).", "r²SCAN+rVV10 elastic constants in VASP, 6 runs (100 atoms): 884 to 1,363 s each on 16 vCPUs (AMD EPYC, Intel Xeon).", "HSE06 levels in VASP, 4 runs (100 atoms): 170 to 326 s each on 16 vCPUs (AMD EPYC).", "r²SCAN optical spectrum in VASP, 4 runs (100 atoms): 484 to 953 s each on 16 vCPUs (AMD EPYC).", "r²SCAN response to a field in VASP (again, by damped steps, as the Born charges had missed their sum rule) (100 atoms): 4,369 s on 16 vCPUs (AMD EPYC)."]}